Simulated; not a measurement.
{"material": "amorphous HfO₂", "defect": "Ge in place of Hf", "method": "These results are calculated by density functional theory, in the hybrid HSE06 unless a key names another functional. The film is modelled by 6 periodic cells, with no surface, which were chosen from 12 for a low energy and a wide gap. First the learned potential PET-MAD-S 1.6 quenched them from the melt at about 70 K/ps, with springs to keep hot anions from pairing. r²SCAN then aged each by keeping whichever of over 100 local disturbances lowered it, and r²SCAN+rVV10 relaxed it to zero stress. Plain r²SCAN then relaxed its atoms once more. Each site is a random Hf atom of a cell. The film only relaxes about the defect, and isn't melted or annealed with it, so an impurity that was there during growth may be bonded otherwise. Our plane-wave PAW DFT code relaxed each charge at fixed volume and spin, first in r²SCAN (500 eV) from distorted starts and from the neighbouring charges' structures, and then in HSE06 (450 eV) from the best of those, at Γ. Spin–orbit coupling and zero-point motion are left out. Charged cells have Kumagai and Oba's correction, and vertical levels that of Gake et al., both in our own code, with the film's dielectric constants from perturbation theory in r²SCAN, at Γ in one to three of its cells.", "known_error": "In our tests, mostly on vacancies, H and main-group guests in oxides and nitrides, a site's thermodynamic level in HSE06 moved by 0.05 eV in VASP at the same structures (root mean square), by 0.2 in a cell four times as large, and by 0.2 with 60% more starts, which moved a mean of six sites by 0.1. Most hardly moved, and a few by 1 eV or more. Those starts moved HSE06's vertical levels by 0.4 eV, and formation energies in both HSE06 and r²SCAN by 0.2, apart from two sites in Si₃N₄. Where we compared them, HSE06's gaps of such cells lay from about 1.5 eV under measured ones (SiO₂ and AlN) to about 1 over (Nb₂O₅), so whether a level near an edge is in a real film's gap isn't settled.", "check_against_measurements": "In HSE06, eleven vertical levels in amorphous oxides were 0.9 eV from measured absorption, photoemission and detrapping energies (root mean square), which misses our bar of 0.6, though an absorption also has the attraction that these leave out. The error in a change was 1.2 eV, against 2.1 for predicting none. HSE06's thermodynamic levels in two silicate glasses failed against redox potentials in melts: under 80% of pairs were in order, and changes were worse than predicting none. A melt compensates each charge and these cells don't, and the errors follow the defect's charge, by about 1 eV for each unit.", "definitions": "A level is the Fermi level at which two relaxed charges are equal in energy, whatever barrier lies between them. A vertical level keeps the atoms of its first charge, and has no attraction between electron and hole. Each method's edges are its own highest filled and lowest empty levels of the same cell with nothing added. They can be tail states, and they and the film's own traps can lie on the miscoordinated atoms that a fast quench leaves. U is the level at which a charge gains an electron less that at which it loses one. It is given only at sites where every carrier is on or beside the defect, and the spin on the Ge changes in both steps with no bond between anions made or broken, so its mean needn't be the difference of the mean levels. A carrier counts as spread if under about half of it lies in a sphere of 15 atoms' volume. So small a cell can't hold a shallow, hydrogen-like state. A state with no unpaired electron is spin-restricted. Each method has its own state of each charge, which is the lowest that it found, except that one with a spread carrier has to be 0.7 eV lower to count, and one with a carrier trapped elsewhere 0.5 eV. Charges that weren't tried can be lower, as the film itself can trap further carriers. A bond is any contact within 0.45 Å of the covalent radii's sum that no third atom bridges at over 80°. Formation energies have the Fermi level at the method's own valence edge, and exchange atoms with Ge and hcp Hf. They leave out what the glass itself gained, where undoing the defect shows a gain. If the Ge held all the change, its formal valence would be the charge plus 4. An atom's spin or share is that in its Voronoi cell.", "charges_tried": ["+1", "0", "−1", "−2"], "site": "6 of 6", "place_angstrom": [1.18, 5.61, 9.34], "bonds_of_the_Hf_that_was_there_in_r2scan": "O at 1.95, O at 2.06, O at 2.12, O at 2.12, O at 2.16, O at 2.16, O at 2.86 Å", "the_host_cells_atoms_by_number_of_bonds_in_r2scan": {"Hf": {"5": 1, "6": 12, "7": 19, "8": 4}, "O": {"2": 3, "3": 42, "4": 25, "5": 2}}, "structure_before_relaxing_made_from_the_r2scan_host": {"lattice_angstrom": [[11.318, 0.218, -0.187], [0.216, 10.967, -0.018], [-0.187, -0.018, 10.689]], "positions_angstrom": {"Hf1": [10.1, 7.27, 6.88], "Hf2": [10.08, 7.34, -0.16], "Hf3": [4.22, 4.71, 1.27], "Hf4": [3.18, 8.56, 7.41], "Hf5": [4.3, 5.72, 5.97], "Hf6": [0.74, 1.91, 9.26], "Hf7": [3.31, 7.65, 10.53], "Hf8": [9.92, 6.94, 3.65], "Hf9": [4.31, 1.42, 3.61], "Hf10": [8.03, 4.73, 6.18], "Hf11": [7.99, 10.23, 10.1], "Hf12": [7.8, 1.91, 4.42], "Hf13": [5.63, 3.45, 8.88], "Hf14": [8.94, 9.8, 5.06], "Hf15": [10.22, 3.78, 3.94], "Hf16": [-0.33, 9.79, 8.67], "Hf17": [8.78, 4.35, 9.51], "Hf18": [6.71, 10.39, 2.45], "Hf19": [6.57, 7.14, 8.35], "Hf20": [2.04, 3.28, 3.38], "Hf21": [1.45, 6.5, 2.17], "Hf22": [1.15, 5.49, 5.66], "Hf23": [7.9, 4.55, 2.11], "Hf24": [3.75, 8.6, 3.21], "Hf25": [6.62, 7.55, 4.53], "Hf26": [10.22, 2.08, 1.03], "Hf27": [1.9, 0.21, 1.03], "Hf28": [3.78, 1.9, 6.77], "Hf29": [4.54, -0.04, 9.56], "Hf30": [0.54, 1.5, 5.99], "Hf31": [6.94, 7.34, 1.05], "Hf32": [6.18, 10.42, 6.59], "Hf33": [1.08, 9.06, 5.13], "Hf34": [10.05, 9.96, 1.89], "Hf35": [8.76, 1.84, 7.6], "O36": [9.69, 5.17, 2.56], "O37": [3.11, 9.21, 5.15], "O38": [9.78, 5.43, 5.28], "O39": [1.72, 8.12, 3.36], "O40": [7.88, 0.41, 6.14], "O41": [3.01, 9.28, 1.21], "O42": [3.91, 9.16, 9.28], "O43": [-0.02, 0.03, 1.91], "O44": [1.46, 3.71, 9.03], "O45": [4.67, 6.93, 7.61], "O46": [5.22, 1.12, 5.49], "O47": [6.82, 5.11, 8.75], "O48": [8.09, 9.11, 1.48], "O49": [5.84, 8.35, 2.53], "O50": [0.67, 3.43, 5.29], "O51": [7.43, 2.56, 8.99], "O52": [6.85, 9.63, 4.55], "O53": [2.89, 4.73, 4.82], "O54": [10.83, 1.2, 7.48], "O55": [6.56, 8.44, 6.69], "O56": [8.64, 3.49, 0.59], "O57": [6.64, 10.46, 8.54], "O58": [4.18, 3.32, 2.84], "O59": [8.41, 6.46, 7.53], "O60": [6.31, 1.42, 3.07], "O61": [10.65, 7.96, 8.67], "O62": [4.65, 7.15, 4.48], "O63": [10.56, 7.67, 1.81], "O64": [8.84, 0.55, 0.82], "O65": [4.28, 10.51, 7.26], "O66": [7.81, 4.04, 4.18], "O67": [8.43, 6.07, 0.42], "O68": [6.09, 5.48, 1.71], "O69": [6.28, 10.68, 0.41], "O70": [13.85, 1.58, 2.38], "O71": [8.97, 2.56, 2.78], "O72": [8.68, 7.77, 5.19], "O73": [9.27, 3.87, 7.57], "O74": [4.69, 10.48, 3.01], "O75": [0.48, 5.53, 3.71], "O76": [0.31, 5.68, 7.47], "O77": [3.1, 5.57, 10.33], "O78": [8.67, 10.98, 3.39], "O79": [-0.68, 5.29, -0.74], "O80": [1.95, 1.55, 7.47], "O81": [4.43, 3.86, 7.11], "O82": [10.03, 2.55, 9.59], "O83": [2.17, 4.61, 1.87], "O84": [4.95, 3.51, 10.67], "O85": [4.87, 1.65, 8.45], "O86": [10.4, 9.15, 3.78], "O87": [9.76, 2.22, 5.3], "O88": [2.78, 1.97, 4.98], "O89": [3.51, 6.84, 1.9], "O90": [2.57, 6.8, 6.28], "O91": [0.65, 10.94, 4.84], "O92": [10.21, 9.42, -0.15], "O93": [1.0, 6.91, 0.3], "O94": [5.38, 7.29, 10.3], "O95": [8.98, 0.03, 8.69], "O96": [7.32, 2.83, 6.29], "O97": [11.37, 7.46, 5.24], "O98": [12.01, 2.19, 11.05], "O99": [2.2, 7.41, 8.86], "O100": [10.13, 9.39, 6.61], "O101": [0.15, 2.76, 2.81], "O102": [7.8, 8.15, 9.74], "O103": [3.03, 0.9, 10.38], "O104": [7.86, 6.76, 3.06], "O105": [1.33, 9.34, 7.2], "O106": [0.72, -0.22, 9.83], "O107": [6.39, 5.84, 5.77], "Ge108": [1.18, 5.61, 9.34]}}, "gap_in_hse06_ev": 5.61, "gap_in_r2scan_ev": 4.49, "levels": [{"charges": "+1/0", "above_valence_edge_in_hse06_ev": 0.82, "below_conduction_edge_in_hse06_ev": 4.79, "above_valence_edge_in_r2scan_ev": 0.27, "notes_on_hse06": ["Here the spin changes on the atoms beside the Ge, and hardly on the Ge itself."]}, {"charges": "0/−1", "above_valence_edge_in_hse06_ev": 4.25, "below_conduction_edge_in_hse06_ev": 1.36, "above_valence_edge_in_r2scan_ev": 3.28}, {"charges": "−1/−2", "above_valence_edge_in_hse06_ev": 2.32, "below_conduction_edge_in_hse06_ev": 3.29, "above_valence_edge_in_r2scan_ev": 1.56}, {"charges": "0/−2", "above_valence_edge_in_hse06_ev": 3.29, "below_conduction_edge_in_hse06_ev": 2.32, "above_valence_edge_in_r2scan_ev": 2.42}], "vertical_levels": [{"from_charge": "+1", "to_charge": "0", "above_valence_edge_in_hse06_ev": 2.7, "below_conduction_edge_in_hse06_ev": 2.91}, {"from_charge": "−1", "to_charge": "0", "above_valence_edge_in_hse06_ev": 0.67, "below_conduction_edge_in_hse06_ev": 4.94}, {"from_charge": "−1", "to_charge": "−2", "above_valence_edge_in_hse06_ev": 3.78, "below_conduction_edge_in_hse06_ev": 1.83}, {"from_charge": "−2", "to_charge": "−1", "above_valence_edge_in_hse06_ev": 1.02, "below_conduction_edge_in_hse06_ev": 4.59}], "u_by_charge_in_hse06_ev": {"−1": -1.93}, "states_in_hse06": [{"charge": "+1", "unpaired_electrons": 1, "carriers": "on or beside the defect", "lowest_of_the_charges_tried_at_fermi_levels": "below 0.82 eV", "formation_energy_in_r2scan_ev": 5.99, "correction_included_in_hse06_ev": -0.1, "bonds_of_the_added_Ge": "O at 1.69, O at 1.76, O at 1.77, O at 1.79 Å", "atoms_with_most_spin": [{"atom": "O99", "spin": 0.53, "from_the_added_atom_angstrom": 1.8, "bonds": "Ge at 1.79, Hf at 2.13 Å"}, {"atom": "O93", "spin": 0.45, "from_the_added_atom_angstrom": 2.9, "bonds": "Hf at 2.07, Hf at 2.25, Hf at 2.26 Å"}], "other_minima": [{"uncorrected_energy_over_this_in_hse06_ev": -0.22, "unpaired_electrons": 1, "carriers": "some trapped elsewhere in the film"}, {"uncorrected_energy_over_this_in_hse06_ev": 0.41, "unpaired_electrons": 1}], "unpaired_electrons_tried_in_either_method": [1], "starts": {"HSE06": 5, "r²SCAN": 12}, "largest_force_ev_per_angstrom": 0.02, "relaxed_positions_of_atoms_that_moved_over_0.15_angstrom": {"Hf2": [10.35, 7.34, -0.16], "Hf3": [4.45, 4.74, 1.52], "Hf4": [3.32, 8.66, 7.2], "Hf6": [0.83, 1.71, 9.24], "Hf13": [5.58, 3.47, 9.58], "Hf17": [8.71, 4.48, 9.45], "Hf23": [7.66, 4.03, 2.09], "Hf28": [3.82, 2.07, 6.86], "Hf35": [8.8, 1.86, 7.79], "O36": [9.27, 5.17, 2.67], "O39": [1.79, 7.97, 3.48], "O42": [3.62, 9.1, 9.26], "O44": [1.48, 3.59, 8.86], "O47": [6.69, 5.07, 8.94], "O48": [8.0, 9.25, 1.36], "O51": [7.53, 2.67, 9.16], "O53": [2.85, 4.9, 4.66], "O56": [8.98, 3.71, 0.6], "O57": [6.62, 10.84, 8.54], "O59": [8.38, 6.35, 7.66], "O63": [10.76, 7.44, 1.81], "O66": [7.63, 3.88, 4.23], "O67": [8.59, 6.36, 0.07], "O68": [6.29, 5.63, 1.98], "O69": [6.13, 10.77, 0.4], "O75": [0.38, 5.38, 3.64], "O77": [4.05, 4.5, 10.31], "O79": [-0.43, 5.23, -0.71], "O81": [4.29, 3.97, 6.92], "O82": [10.12, 2.44, 9.5], "O84": [5.95, 3.33, 11.54], "O85": [4.69, 1.88, 8.7], "O92": [10.06, 9.34, -0.1], "O93": [1.26, 7.24, 0.33], "O94": [5.19, 7.17, 10.49], "O96": [7.42, 2.71, 6.4], "O99": [2.11, 6.39, 9.42], "O100": [10.29, 9.34, 6.46], "O102": [7.26, 8.4, 9.64], "O103": [2.87, 0.85, 10.27], "O104": [7.95, 7.32, 3.03], "O105": [1.41, 9.16, 7.28], "Ge108": [0.87, 5.15, 9.03]}}, {"charge": "0", "unpaired_electrons": 0, "lowest_of_the_charges_tried_at_fermi_levels": "above 0.82 eV and below 3.29 eV", "formation_energy_in_r2scan_ev": 6.26, "bonds_of_the_added_Ge": "O at 1.73, O at 1.82, O at 1.86, O at 1.86, O at 1.91 Å", "unpaired_electrons_tried_in_either_method": [0], "starts": {"HSE06": 3, "r²SCAN": 12}, "largest_force_ev_per_angstrom": 0.011, "relaxed_positions_of_atoms_that_moved_over_0.15_angstrom": {"Hf3": [4.53, 4.3, 1.48], "Hf4": [3.06, 8.42, 7.67], "Hf6": [0.58, 2.04, 9.24], "Hf7": [3.67, 6.9, 10.24], "Hf9": [4.24, 1.28, 3.79], "Hf13": [5.46, 3.44, 9.25], "Hf17": [8.65, 4.33, 9.39], "Hf27": [1.83, 0.34, 1.1], "Hf28": [3.7, 2.2, 6.87], "Hf29": [4.44, -0.26, 9.58], "O37": [3.1, 9.45, 4.88], "O39": [1.83, 7.73, 3.53], "O41": [2.52, 9.53, 1.75], "O42": [3.57, 8.9, 9.61], "O43": [-0.13, 0.19, 1.94], "O44": [1.31, 3.93, 9.18], "O45": [4.64, 6.92, 7.83], "O46": [4.96, 1.02, 5.74], "O47": [6.74, 5.07, 8.9], "O53": [2.93, 4.67, 5.09], "O58": [4.3, 3.23, 3.23], "O60": [6.27, 1.33, 3.27], "O63": [10.72, 7.65, 1.78], "O65": [4.29, 10.06, 7.48], "O69": [6.27, 10.49, 0.39], "O75": [0.59, 5.4, 3.7], "O77": [4.11, 4.93, 10.21], "O79": [-0.87, 5.35, -1.01], "O80": [1.88, 1.76, 7.56], "O81": [4.46, 4.0, 7.3], "O83": [2.47, 4.59, 1.97], "O84": [5.39, 2.97, 11.19], "O85": [4.61, 1.66, 8.57], "O88": [2.63, 1.89, 5.08], "O89": [3.46, 6.96, 1.51], "O91": [0.57, 10.85, 4.94], "O93": [0.88, 6.42, 0.18], "O94": [5.65, 7.34, 10.23], "O98": [11.94, 2.32, 11.02], "O99": [2.18, 6.75, 8.9], "O102": [7.98, 8.18, 9.58], "O103": [3.15, 0.74, 10.57], "O106": [0.68, -0.04, 9.81], "Ge108": [0.78, 5.57, 9.2]}}, {"charge": "−1", "unpaired_electrons": 1, "carriers": "on or beside the defect", "formation_energy_in_r2scan_ev": 9.54, "correction_included_in_hse06_ev": 0.2, "bonds_of_the_added_Ge": "O at 1.78, O at 1.83, O at 1.84 Å", "atoms_with_most_spin": [{"atom": "Ge108", "spin": 0.56}, {"atom": "O44", "spin": 0.1, "from_the_added_atom_angstrom": 1.8, "bonds": "Ge at 1.84, Hf at 2.28, Hf at 2.34, Hf at 2.37 Å"}], "other_minima": [{"uncorrected_energy_over_this_in_hse06_ev": 0.22, "unpaired_electrons": 1}, {"uncorrected_energy_over_this_in_hse06_ev": 0.66, "unpaired_electrons": 1, "carriers": "some trapped elsewhere in the film"}], "unpaired_electrons_tried_in_either_method": [1], "starts": {"HSE06": 3, "r²SCAN": 19}, "largest_force_ev_per_angstrom": 0.019, "relaxed_positions_of_atoms_that_moved_over_0.15_angstrom": {"Hf1": [10.06, 7.12, 6.86], "Hf2": [10.51, 7.19, -0.17], "Hf3": [4.42, 4.76, 1.51], "Hf6": [0.75, 1.53, 9.27], "Hf7": [3.18, 7.72, 10.7], "Hf9": [4.29, 1.45, 3.83], "Hf10": [7.87, 4.6, 6.19], "Hf11": [7.83, 10.32, 10.11], "Hf12": [7.92, 1.79, 4.5], "Hf13": [5.63, 3.49, 9.58], "Hf16": [-0.44, 9.68, 8.62], "Hf17": [8.78, 4.56, 9.47], "Hf23": [7.65, 4.07, 2.11], "Hf28": [3.75, 2.55, 6.85], "Hf29": [4.41, 0.02, 9.47], "Hf33": [1.09, 8.95, 5.24], "Hf35": [8.73, 1.84, 7.82], "O36": [9.26, 5.19, 2.67], "O38": [9.63, 5.36, 5.33], "O39": [1.78, 8.02, 3.49], "O41": [2.98, 9.35, 1.36], "O42": [3.65, 9.19, 9.43], "O44": [2.67, 4.6, 7.2], "O46": [5.04, 1.22, 5.75], "O47": [6.67, 5.1, 8.95], "O48": [7.96, 9.3, 1.34], "O51": [7.45, 2.59, 9.16], "O53": [2.89, 4.95, 4.56], "O54": [10.86, 1.04, 7.45], "O55": [6.7, 8.58, 6.82], "O56": [8.9, 3.68, 0.58], "O57": [6.58, 10.96, 8.54], "O59": [8.39, 6.33, 7.67], "O60": [6.29, 1.4, 3.28], "O63": [10.73, 7.52, 1.86], "O65": [4.35, 10.32, 7.43], "O66": [7.65, 3.86, 4.23], "O67": [8.55, 6.43, 0.06], "O68": [6.28, 5.65, 2.05], "O69": [6.1, 10.87, 0.41], "O74": [4.64, 10.55, 3.14], "O75": [0.37, 5.37, 3.66], "O77": [3.97, 4.5, 10.27], "O79": [-0.57, 5.16, -0.71], "O80": [1.84, 1.99, 7.59], "O81": [5.03, 4.01, 6.59], "O82": [10.1, 2.38, 9.51], "O84": [5.91, 3.4, 11.54], "O85": [4.56, 2.01, 8.63], "O87": [9.89, 2.2, 5.18], "O88": [2.73, 2.11, 5.08], "O90": [2.5, 6.99, 6.16], "O91": [0.77, 10.87, 4.97], "O92": [10.04, 9.27, -0.15], "O93": [1.32, 7.07, 0.39], "O94": [5.1, 7.1, 10.61], "O96": [7.46, 2.64, 6.36], "O99": [2.47, 6.98, 8.88], "O100": [10.2, 9.27, 6.54], "O102": [7.1, 8.45, 9.67], "O103": [2.79, 0.86, 10.25], "O104": [8.0, 7.38, 2.97], "O105": [1.34, 9.24, 7.34], "O106": [0.58, -0.35, 9.9], "O107": [6.46, 6.0, 5.76], "Ge108": [1.77, 5.37, 8.6]}}, {"charge": "−2", "unpaired_electrons": 0, "carriers": "on or beside the defect", "lowest_of_the_charges_tried_at_fermi_levels": "above 3.29 eV", "formation_energy_in_r2scan_ev": 11.1, "correction_included_in_hse06_ev": 0.54, "bonds_of_the_added_Ge": "O at 1.94, O at 1.95, O at 2.02 Å", "unpaired_electrons_tried_in_either_method": [0, 2], "starts": {"HSE06": 1, "r²SCAN": 37}, "largest_force_ev_per_angstrom": 0.034, "relaxed_positions_of_atoms_that_moved_over_0.15_angstrom": {"Hf1": [10.08, 7.1, 6.88], "Hf2": [10.52, 7.21, -0.17], "Hf3": [4.43, 4.74, 1.55], "Hf4": [3.18, 8.47, 7.55], "Hf6": [0.75, 1.6, 9.28], "Hf7": [3.18, 7.67, 10.69], "Hf9": [4.28, 1.43, 3.84], "Hf10": [7.82, 4.6, 6.2], "Hf11": [7.84, 10.35, 10.1], "Hf12": [7.92, 1.79, 4.5], "Hf13": [5.66, 3.46, 9.63], "Hf17": [8.78, 4.56, 9.47], "Hf23": [7.65, 4.08, 2.12], "Hf28": [3.75, 2.63, 6.83], "Hf29": [4.41, 0.03, 9.45], "Hf33": [1.15, 8.96, 5.22], "Hf35": [8.74, 1.84, 7.8], "O36": [9.26, 5.2, 2.68], "O37": [3.11, 9.41, 5.07], "O38": [9.59, 5.37, 5.33], "O39": [1.79, 7.98, 3.47], "O41": [2.94, 9.33, 1.36], "O42": [3.63, 9.21, 9.5], "O44": [2.74, 4.62, 7.07], "O46": [5.0, 1.2, 5.77], "O47": [6.67, 5.06, 8.93], "O48": [7.97, 9.31, 1.33], "O49": [5.79, 8.49, 2.47], "O51": [7.46, 2.55, 9.18], "O53": [2.88, 5.02, 4.47], "O55": [6.72, 8.58, 6.83], "O56": [8.91, 3.69, 0.59], "O57": [6.58, 10.98, 8.53], "O59": [8.39, 6.34, 7.69], "O60": [6.29, 1.4, 3.3], "O63": [10.72, 7.54, 1.86], "O65": [4.36, 10.23, 7.45], "O66": [7.63, 3.86, 4.24], "O67": [8.54, 6.45, 0.06], "O68": [6.28, 5.66, 2.03], "O69": [6.11, 10.89, 0.39], "O75": [0.35, 5.38, 3.67], "O77": [4.05, 4.51, 10.32], "O80": [1.86, 2.0, 7.59], "O81": [5.1, 4.01, 6.46], "O82": [10.11, 2.42, 9.51], "O83": [2.3, 4.58, 1.8], "O84": [5.94, 3.34, 11.6], "O85": [4.56, 2.05, 8.61], "O87": [9.89, 2.22, 5.2], "O88": [2.73, 2.13, 5.08], "O90": [2.51, 7.07, 6.13], "O91": [0.74, 10.88, 4.99], "O92": [10.06, 9.29, -0.15], "O93": [1.31, 7.05, 0.41], "O94": [5.15, 7.14, 10.54], "O96": [7.45, 2.63, 6.36], "O99": [2.48, 6.95, 8.9], "O102": [7.14, 8.49, 9.66], "O103": [2.82, 0.89, 10.28], "O104": [8.0, 7.4, 2.96], "O105": [1.35, 9.26, 7.33], "O106": [0.59, -0.3, 9.88], "O107": [6.47, 6.03, 5.73], "Ge108": [1.73, 5.16, 8.74]}}]}